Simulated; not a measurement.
{"material": "amorphous SiO₂/largely crystalline HfO₂ with an oxide layer of 75% La and 25% Tl", "family": "dipole layers between amorphous silica and largely crystalline hafnia", "design": {"dopant": "Tl", "codopant": "La", "share": 75}, "added_cations_1e14_per_cm2": {"La": 5.44, "Tl": 1.81}, "method": "Learned potentials made this structure. NEP89 quenched the two films, and PET-MAD relaxed them, and then, with every mass set to 25 u, melted the middle of the stack at 5000 K, held it at 3200 K for 4.5 ps, cooled it to 1400 K in 9 ps and then to 100 K, and relaxed it. r²SCAN at 500 eV (PAW, Γ point, dipole correction) then relaxed it for up to 12 steps, towards 0.12 eV/Å. Atoms tagged 0 stayed where the potentials put them, and those tagged 2 moved as one body. The undoped stacks' and crystalline oxides' values were calculated beforehand in the DFT code, with the same PAW files. A threshold shift is the vacuum step of a blank, which is the same stack with a layer of HfO₂, less this stack's.", "check_against_measurements": "This method missed its check: for six elements, differences between mean shifts were 0.32 V off, where 0.25 was allowed and predicting no change gives 0.44. That supports a large change's direction, and not its size. The other quantities are unchecked. No measured shift was compared for Tl.", "limits": "There is no silicon channel, gate metal or fixed charge, and the layer was put at the interface by hand. The potentials have no explicit long-range electrostatics. PET-MAD's energies favour large dipoles more than r²SCAN's do, so it probably exaggerates differences between layers. The slab's free faces can set its gap. The melt's height is fixed by an assumed volume for each oxide, which the added thickness mostly repeats.", "note": "This is one small glass. Its step scatters from glass to glass by 0.6 to 1.2 V, depending on the layer, so only the mean of many is a prediction. A state's shares are as the DFT code divides it among the atoms, and another division would give other shares.", "zero_of_the_shifts": "The blank only adds HfO₂ to HfO₂, which should shift nothing, yet its vacuum step lies 0.26 ± 0.05 V from that of the stack with no layer, for an unknown cause. So the zero of these shifts is unsure by about that much, and those from the blank were mostly more negative than the measured ones.", "threshold_shift_of_all_cells_V": {"mean": -0.825, "standard_error": 0.069, "cells": 127, "mean_from_the_stack_with_no_layer": -0.556}, "r2SCAN": {"vacuum_step_hafnia_less_silica_eV": -0.55, "slab_gap_eV": 3.847, "highest_filled_state_shares": {"Si": 0.0, "O": 0.75, "Hf": 0.02, "La": 0.05, "Tl": 0.17}, "lowest_empty_state_shares": {"Si": 0.01, "O": 0.16, "Hf": 0.01, "La": 0.76, "Tl": 0.06}, "threshold_shift_V": -0.959, "largest_force_left_eV_per_angstrom": 0.525, "dopants": {"La": {"effective_coordination_number": 4.78, "oxygen_bond_angstrom": 2.402, "share_of_its_oxygens_on_Si": 0.58, "share_of_its_oxygens_on_Hf": 0.38}, "Tl": {"effective_coordination_number": 3.66, "oxygen_bond_angstrom": 2.686, "share_of_its_oxygens_on_Si": 0.33, "share_of_its_oxygens_on_Hf": 0.67}}, "Si_O_Si_bridges": 43, "oxygens_on_one_Si": 10, "O_O_bonds": 0}, "structure_from_the_learned_potentials": {"cell_angstrom": [10.5, 10.5, 29.0], "elements": "Si O O O O O O Si O Si O O Si O Si Si O O O O O O O Si O Si Si Si O Si O O Si O Si O O O Si Si O O O O O O Si Si O O O O O O Si Si O O O O O Si Si O O O O Si O Si O Si O Hf Hf O Hf Hf Hf O O Hf Hf O O Hf Hf O Hf O O O O O O O Hf O Hf Hf O O O Hf O O O O O O Hf O O Hf O O O Hf O O O Hf O O O Hf O Hf O O O O O O O Hf Hf O Hf Hf O O O O La O O O O O La La La O Tl La Tl O O O O La", "tags": "000101010101000101100110101010011100000101101001111000110010110010111110122221212221221211212122211112212211221111111222222112211121212112212111111111111111111111", "positions_angstrom": [[4.192, 7.309, 6.144], [10.113, 2.678, 6.82], [5.676, 0.878, 5.022], [6.286, 3.74, 13.653], [7.445, 2.252, 6.527], [4.821, 4.975, 11.703], [2.158, 2.069, 6.298], [3.732, 9.819, 12.969], [2.629, 6.923, 5.916], [1.446, 1.03, 12.316], [1.363, 6.406, 8.245], [2.497, 5.614, 10.54], [7.486, 5.762, 8.478], [6.693, 7.176, 8.365], [5.198, 10.013, 5.841], [8.061, 0.37, 9.635], [8.448, 8.192, 6.277], [7.779, 5.225, 9.978], [8.725, 6.327, 12.167], [10.499, 6.681, 5.877], [5.989, 3.708, 5.154], [3.698, 3.392, 9.894], [1.056, 7.824, 10.505], [3.377, 1.341, 7.094], [2.76, 8.597, 12.381], [1.363, 6.176, 6.617], [8.273, 10.468, 12.611], [5.959, 2.256, 5.904], [4.817, 10.264, 11.824], [1.162, 3.162, 6.98], [6.44, 9.789, 6.862], [9.199, 3.763, 11.846], [1.206, 6.367, 9.824], [8.823, 0.156, 11.053], [8.837, 1.728, 7.125], [5.156, 6.067, 5.784], [8.263, 9.516, 8.68], [6.666, 4.734, 7.524], [5.213, 7.354, 8.982], [9.736, 6.596, 13.468], [4.788, 8.552, 5.238], [5.011, 2.367, 11.805], [4.781, 5.734, 9.184], [4.737, 2.256, 7.004], [6.514, 0.756, 10.076], [1.644, 3.34, 8.536], [6.424, 5.077, 5.93], [5.814, 1.013, 11.537], [0.766, 10.138, 11.845], [2.764, 0.613, 13.178], [7.897, 3.636, 16.22], [8.926, 6.031, 7.795], [8.643, 1.626, 8.732], [3.774, 10.405, 6.51], [4.938, 3.689, 12.801], [8.97, 5.131, 11.069], [4.245, 7.67, 7.742], [7.83, 5.786, 5.43], [5.173, 8.019, 10.398], [1.404, 4.589, 6.294], [0.261, 7.849, 13.05], [1.199, 8.58, 11.934], [8.938, 6.659, 6.284], [8.978, 0.225, 6.512], [9.121, 0.538, 13.864], [2.813, 1.052, 8.591], [10.468, 5.443, 10.375], [2.511, 2.362, 9.51], [1.82, 1.892, 10.911], [4.011, 4.934, 10.291], [7.787, 8.986, 12.905], [8.029, 9.513, 7.07], [5.905, 9.744, 18.325], [9.592, 1.571, 23.551], [4.344, 9.404, 22.45], [0.845, 7.966, 23.975], [6.093, 1.569, 23.552], [0.716, 3.107, 18.584], [9.592, 6.82, 23.55], [4.321, 1.652, 20.089], [2.594, 8.288, 22.158], [7.842, 9.407, 22.454], [2.594, 6.817, 23.547], [4.368, 4.411, 20.28], [0.84, 5.525, 23.917], [0.843, 4.154, 22.449], [9.601, 5.894, 19.827], [7.838, 5.527, 23.924], [2.561, 0.582, 19.818], [0.817, 9.616, 20.228], [7.844, 2.72, 23.977], [9.605, 9.787, 18.162], [6.093, 3.04, 22.162], [2.673, 9.675, 18.38], [7.844, 7.969, 23.978], [4.342, 7.966, 23.976], [7.842, 4.157, 22.452], [2.564, 2.018, 18.373], [7.814, 8.463, 18.55], [5.966, 0.48, 19.882], [7.836, 9.942, 20.21], [2.593, 3.037, 22.157], [4.341, 2.716, 23.976], [4.306, 8.366, 18.76], [7.838, 0.278, 23.926], [9.581, 0.318, 21.967], [4.338, 9.643, 20.362], [0.893, 8.473, 16.382], [0.846, 2.716, 23.975], [2.589, 0.313, 21.965], [2.602, 5.747, 19.761], [7.8, 4.417, 20.225], [9.638, 4.581, 18.323], [4.401, 3.098, 18.619], [0.68, 2.122, 13.186], [2.721, 7.178, 18.162], [9.28, 2.029, 18.695], [0.844, 9.404, 22.449], [9.592, 8.292, 22.162], [6.088, 0.317, 21.966], [0.84, 0.275, 23.919], [4.343, 4.155, 22.449], [2.59, 5.563, 21.965], [4.525, 2.671, 16.651], [6.061, 4.587, 18.195], [6.093, 6.818, 23.551], [6.087, 5.566, 21.964], [6.092, 5.804, 19.844], [2.693, 4.457, 18.171], [9.538, 7.311, 18.317], [4.344, 0.275, 23.922], [0.685, 2.937, 16.59], [6.094, 8.291, 22.163], [6.44, 2.031, 18.716], [9.581, 5.567, 21.965], [7.888, 3.446, 18.228], [9.721, 0.418, 19.825], [9.593, 3.042, 22.162], [2.593, 1.568, 23.549], [0.919, 8.369, 18.402], [4.343, 5.524, 23.92], [0.914, 6.913, 19.927], [0.822, 1.644, 20.086], [0.894, 4.413, 20.27], [8.459, 2.919, 14.066], [0.157, 5.299, 13.762], [4.318, 6.934, 20.165], [7.785, 7.007, 20.062], [3.443, 3.72, 13.474], [8.862, 6.963, 14.732], [2.627, 3.421, 15.831], [1.295, 4.104, 12.286], [6.941, 6.098, 16.088], [7.014, 1.056, 12.648], [5.966, 0.799, 16.04], [9.449, 9.192, 15.548], [2.8, 7.297, 15.369], [5.621, 6.508, 14.492], [7.641, 8.426, 16.576], [6.0, 7.21, 18.239], [4.528, 9.186, 14.172], [5.974, 7.604, 12.636]]}, "structure_after_r2SCAN": {"cell_angstrom": [10.5, 10.5, 29.0], "elements": "Si O O O O O O Si O Si O O Si O Si Si O O O O O O O Si O Si Si Si O Si O O Si O Si O O O Si Si O O O O O O Si Si O O O O O O Si Si O O O O O Si Si O O O O Si O Si O Si O Hf Hf O Hf Hf Hf O O Hf Hf O O Hf Hf O Hf O O O O O O O Hf O Hf Hf O O O Hf O O O O O O Hf O O Hf O O O Hf O O O Hf O O O Hf O Hf O O O O O O O Hf Hf O Hf Hf O O O O La O O O O O La La La O Tl La Tl O O O O La", "tags": "000101010101000101100110101010011100000101101001111000110010110010111110122221212221221211212122211112212211221111111222222112211121212112212111111111111111111111", "positions_angstrom": [[4.192, 7.309, 6.144], [10.113, 2.678, 6.82], [5.676, 0.878, 5.022], [6.383, 3.887, 13.638], [7.445, 2.252, 6.527], [4.699, 4.99, 11.767], [2.158, 2.069, 6.298], [3.704, 9.763, 12.654], [2.629, 6.923, 5.916], [1.38, 0.97, 12.231], [1.363, 6.406, 8.245], [2.492, 5.632, 10.532], [7.486, 5.762, 8.478], [6.693, 7.176, 8.365], [5.198, 10.013, 5.841], [8.025, 0.382, 9.604], [8.448, 8.192, 6.277], [7.776, 5.087, 9.908], [8.735, 6.24, 11.938], [10.499, 6.681, 5.877], [5.989, 3.708, 5.154], [3.675, 3.394, 9.91], [0.905, 7.746, 10.473], [3.377, 1.341, 7.094], [2.671, 8.528, 12.258], [1.363, 6.176, 6.617], [8.178, 10.43, 12.555], [5.959, 2.256, 5.904], [4.412, 10.501, 11.363], [1.162, 3.162, 6.98], [6.44, 9.789, 6.862], [9.187, 3.609, 11.765], [1.159, 6.293, 9.813], [8.753, 0.178, 11.028], [8.837, 1.728, 7.125], [5.156, 6.067, 5.784], [8.263, 9.516, 8.68], [6.666, 4.734, 7.524], [5.213, 7.354, 8.982], [9.622, 6.479, 13.295], [4.788, 8.552, 5.238], [5.154, 2.487, 11.742], [4.793, 5.732, 9.209], [4.737, 2.256, 7.004], [6.473, 0.792, 9.955], [1.644, 3.34, 8.536], [6.424, 5.077, 5.93], [5.696, 1.024, 11.378], [0.674, 10.091, 11.778], [2.641, 0.457, 13.176], [7.741, 3.56, 16.031], [8.926, 6.031, 7.795], [8.643, 1.626, 8.732], [3.774, 10.405, 6.51], [5.011, 3.703, 12.849], [9.003, 4.955, 10.964], [4.245, 7.67, 7.742], [7.83, 5.786, 5.43], [5.199, 8.017, 10.403], [1.404, 4.589, 6.294], [0.164, 7.763, 13.002], [1.088, 8.519, 11.886], [8.938, 6.659, 6.284], [8.978, 0.225, 6.512], [9.026, 0.569, 13.774], [2.813, 1.052, 8.591], [10.502, 5.265, 10.295], [2.501, 2.36, 9.507], [1.81, 1.864, 10.897], [3.996, 4.937, 10.305], [7.94, 8.884, 12.879], [8.029, 9.513, 7.07], [5.659, 9.556, 17.968], [9.36, 1.413, 23.176], [4.112, 9.246, 22.075], [0.613, 7.807, 23.6], [5.86, 1.411, 23.177], [0.559, 2.983, 18.119], [9.36, 6.662, 23.175], [4.035, 1.488, 19.598], [2.362, 8.13, 21.783], [7.609, 9.249, 22.078], [2.361, 6.659, 23.172], [4.152, 4.238, 19.919], [0.607, 5.367, 23.542], [0.611, 3.996, 22.074], [9.39, 5.721, 19.473], [7.606, 5.369, 23.548], [2.321, 0.376, 19.398], [0.602, 9.474, 19.856], [7.612, 2.561, 23.602], [9.409, 9.608, 17.797], [5.861, 2.882, 21.787], [2.436, 9.453, 17.968], [7.612, 7.81, 23.603], [4.11, 7.808, 23.601], [7.609, 3.999, 22.076], [2.292, 1.675, 17.76], [7.566, 8.267, 18.215], [5.718, 0.307, 19.507], [7.61, 9.779, 19.829], [2.361, 2.879, 21.781], [4.108, 2.558, 23.601], [4.071, 8.17, 18.397], [7.606, 0.12, 23.551], [9.349, 0.16, 21.591], [4.072, 9.48, 19.981], [0.676, 8.195, 16.055], [0.613, 2.558, 23.6], [2.356, 0.155, 21.59], [2.365, 5.541, 19.44], [7.581, 4.249, 19.87], [9.464, 4.408, 17.981], [4.148, 2.941, 18.155], [0.739, 2.086, 13.179], [2.499, 6.927, 17.806], [9.082, 1.848, 18.294], [0.611, 9.246, 22.074], [9.359, 8.134, 21.787], [5.856, 0.159, 21.591], [0.607, 0.117, 23.544], [4.11, 3.997, 22.074], [2.357, 5.405, 21.589], [4.429, 2.314, 16.3], [5.79, 4.385, 17.848], [5.861, 6.659, 23.176], [5.855, 5.408, 21.589], [5.825, 5.626, 19.49], [2.397, 4.156, 17.941], [9.304, 7.133, 17.979], [4.111, 0.116, 23.546], [0.41, 2.738, 16.096], [5.862, 8.132, 21.787], [6.275, 1.854, 18.441], [9.348, 5.409, 21.59], [7.681, 3.262, 17.989], [9.502, 0.267, 19.44], [9.36, 2.883, 21.787], [2.361, 1.41, 23.174], [0.673, 8.171, 18.056], [4.11, 5.366, 23.545], [0.693, 6.749, 19.583], [0.638, 1.507, 19.625], [0.648, 4.247, 19.921], [8.765, 2.955, 14.104], [0.065, 5.204, 13.61], [4.077, 6.775, 19.827], [7.538, 6.816, 19.707], [3.523, 3.501, 13.55], [8.597, 6.702, 14.47], [2.389, 1.923, 15.361], [1.538, 4.125, 12.374], [6.602, 5.794, 15.786], [6.766, 0.77, 12.587], [6.05, 0.523, 15.672], [9.21, 8.974, 15.255], [2.295, 6.457, 15.327], [5.224, 6.452, 14.313], [7.382, 8.223, 16.261], [5.751, 7.011, 17.903], [4.776, 9.286, 13.704], [6.048, 7.473, 12.598]]}, "run_times": ["melt and quench of 2 cells with the learned potential PET-MAD, 64 runs (162 atoms): 4,202 to 8,250 s each on 4 vCPUs (AMD EPYC).", "r²SCAN relaxation, 127 runs (162 atoms): 141 to 1,299 s each on 16 vCPUs (AMD EPYC, Intel Xeon).", "HSE06 single point, 4 runs (162 atoms): 503 to 770 s each on 16 vCPUs (AMD EPYC, Intel Xeon)."]}